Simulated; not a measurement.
{"formula": "Ba2Sn3O8", "space_group": "C2/m", "property": "point defect", "of": {"defect": "O vacancy", "site": ["O", "8j", 0.0929, 0.2169, 0.8853]}, "method": {"name": "r²SCAN supercell at one k-point, searched from several starting structures in PBEsol, corrected for its size, and set against HSE06's band edges", "program": "VASP 6.6.1, with our DFT code for the band edges and the permittivity, and pydefect 0.10.1 for the correction", "known_error": "Seven anion vacancies' levels were 0.6 eV from measured ones on average; formation energies were 0.5 eV off for Schottky and Frenkel pairs, nearly all in halides, and a like calculation of neutral oxygen vacancies was 0.8 eV off."}, "notes": ["The remaining notes are on the crystal's structure and ground state.", "The gap in r²SCAN is typically 20 to 30% too narrow, by our tests."], "caution": "Some of these results are doubtful; see the notes after them.", "structure": {"cell": {"a": 12.628, "b": 6.49, "c": 5.475, "beta": 110.01}, "sites": [["Ba", "4i", 0.2822, 0, 0.832], ["Sn", "2a", 0, 0, 0], ["Sn", "4h", 0, 0.2594, 0.5], ["O", "4i", 0.0914, 0, 0.4031], ["O", "4i", 0.3966, 0, 0.5215], ["O", "8j", 0.0929, 0.2169, 0.8853]], "relaxed_in": "r²SCAN", "starting_structure": "a calculated one, made by putting other elements into a structure from the Materials Project or the Crystallography Open Database and relaxing it with the learned potential PET-OMat"}, "values": {"host_band_gap_eV": 3.87, "stable_charges": [2, 0], "further_charges_may_be_stable": true, "transition_levels": [{"charges": "+2/0", "above_valence_band_eV": 2.35, "below_conduction_band_eV": 1.52}], "formation_energy_with_fermi_level_at_valence_band_top_eV": {"+2": -3.37, "+1": -1.0, "0": 1.32}, "formation_energy_with_fermi_level_in_mid_gap_eV": 0.49, "growth_for_these_energies": {"favours_the_defect": "most", "chemical_potentials_from_elements_at_0_K_eV": {"O": -2.8}, "in_equilibrium_with": ["the phases into which the crystal would decompose, in its place", "elemental Sn", "solid SnO₂ from the Materials Project"]}, "opposite_growth": {"chemical_potentials_from_elements_at_0_K_eV": {"O": -1.1}, "in_equilibrium_with": ["the phases into which the crystal would decompose, in its place", "O₂ gas at 1000 K and 1 bar"], "adds_to_formation_energy_eV": 1.7}, "capture_of_a_carrier": {"charge_before": 0, "captures": "hole", "zero_phonon_line_eV": 2.32, "relaxation_energy_eV": 1.31, "mean_phonon_energy_meV": 37, "huang_rhys_factor": 35.0, "classical_barrier_to_nonradiative_capture_eV": 0.2, "emission_peak_if_radiative_eV": 1.01, "emission_width_at_300_K_eV": 0.66}}, "ground_state": {"method": "r²SCAN", "program": "our DFT code", "energy_above_hull_meV_per_atom": 46, "magnetic_order": "none"}, "notes_on_the_results": {"notes": ["Charges from +2 to 0 were calculated, in a supercell of 65 atoms whose images lie 10.2 Å apart. There, at one mean-value k-point, away from Γ, VASP relaxed eight defect structures with PBEsol, and then, with r²SCAN, the best at each charge that the defect held. A relaxation stops, often at its first step in the second functional, once it is predicted to gain under 4 meV more in the first or 8 meV in the second, and that gain is counted. One that runs out of steps may have up to 50 meV left. The size correction (after Kumagai and Oba) uses a static permittivity of 9.3 to 10.4 by axis. Of three sites it is on the one that is lowest at a charge of +2, by 0.14 and 0.51 eV in PBEsol. Its other charges were started only there, and on another site its levels may differ.", "Aligned by the mean electrostatic potential, HSE06's valence-band top lies 0.79 eV below r²SCAN's, and its conduction-band bottom 0.24 eV above r²SCAN's, whose gap is 2.83 eV with the supercell's settings. These values leave out spin–orbit coupling, which hardly changes the ground state's gap. Unless it is said below, a deep level stays put while those edges move, so its depth changes by that edge's shift.", "The level (+2/0) takes more than one electron at once, but there the charge +1 lies 0.02 eV higher, so near that a negative U isn't shown.", "At a charge of +2, its 2 nearest Sn (at first 2.06 Å away) move about 0.25 Å outwards. At a charge of 0, its 2 nearest Sn (at first 2.06 Å away) move by up to 0.1 Å outwards and 0.2 Å inwards.", "These energies put the crystal 46 meV per atom above its competing phases of other formulas, so it is taken as level with them, which narrows the chemical potentials' range or fixes them.", "At a charge of 0 the defect can capture a hole from the valence-band top, which frees 2.32 eV. The atoms then move, by 4.5 amu^½ Å in mass-weighted distance, and give 1.31 eV to phonons, so the emission peaks at 1.01 eV. Of that relaxation, 0.34 eV is the correction for the cell's size, mostly for the ions' polarisation beyond it. The motion and its forces are only those within the cell. By the forces that set off that motion, the phonons' mean energy is 37 meV, and so the Huang–Rhys factor is 35. That makes the band 0.52 eV wide at half its height in the cold, and 0.66 eV at 300 K. The two states' parabolas cross 0.20 eV up, which is the classical barrier to capture without light. Any error in HSE06's gap passes into these energies. This capture is at the level (+1/0), 2.32 eV above the valence-band top and 1.54 eV below the conduction-band bottom. That isn't among the levels above, since the state at a charge of +1 misses being stable by 0.02 eV where it comes nearest. In that state, with one unpaired electron and 58% of the atoms' spin on two Sn and two O, its 2 nearest Sn (at first 2.06 Å away) move about 0.1 Å outwards. Stiff modes rule the phonons' mean energy, so the Huang–Rhys factor is a lower bound. The hole is taken from its band's edge, though by this method it first traps itself in this crystal, by 0.63 eV, which would lower the zero-phonon line by as much. In our tests in GaN, this method's emission peaks were 0.15 to 0.9 eV too low.", "No run was made at a negative charge, since the search stops where PBEsol shows no level of the defect's own for more electrons, so such a state isn't ruled out.", "O₂ is taken as no richer than at 1000 K and 1 bar, and all else is at 0 K. With the Fermi level less than 1.69 eV above the valence-band top its energy is below zero, so it would form until it had pushed the Fermi level back.", "HSE06 often makes so wide a gap too narrow, by a few tenths of an eV or, in the widest, by over 2 eV, so levels may lie further from one edge or both than is given, and one just inside the true gap may be missed. The edges' error also passes into the formation energies of charged states, and of those with a shallow or localised carrier."]}, "run_times": {"this_property": ["Our DFT code, r²SCAN single point (13 atoms, 48 k-points): 6 s on 4 vCPUs (AMD EPYC 9R45).", "Our DFT code, HSE06 single point with band energies (13 atoms, 48 k-points, bands at 3 k-points): 82 s on 16 vCPUs (AMD EPYC).", "Our DFT code, r²SCAN single point with band energies (13 atoms, 100 k-points, bands at 4 k-points): 16 s on 4 vCPUs (AMD EPYC).", "Our DFT code, r²SCAN DFPT Γ-point phonons, permittivity and Born charges with their ground state (13 atoms, 48 k-points, further k-points of its own for the field's response): 29 s on 16 vCPUs (AMD EPYC).", "pydefect, finite-size charge corrections, 10 runs: 2 to 3 s each on 4 vCPUs (AMD EPYC), summing to 22 s.", "Its runs, timed or not, include those on the perfect crystal, and any on an element, but not those behind its hull of competing phases."]}}